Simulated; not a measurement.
{"material": "amorphous SiO₂/largely crystalline HfO₂ with an oxide layer of 50% Na and 50% Tc, at 10.9×10¹⁴ cations/cm²", "family": "thinner and thicker dipole layers between amorphous silica and largely crystalline hafnia", "design": {"dopant": "Na", "codopant": "Tc", "share": 50, "cations": 12}, "added_cations_1e14_per_cm2": {"Na": 5.44, "Tc": 5.44}, "method": "Learned potentials made this structure. NEP89 quenched the two films, and PET-MAD relaxed them, and then, with every mass set to 25 u, melted the middle of the stack at 5000 K, held it at 3200 K for 4.5 ps, cooled it to 1400 K in 9 ps and then to 100 K, and relaxed it. r²SCAN at 500 eV (PAW, Γ point, dipole correction) then relaxed it for up to 12 steps, towards 0.12 eV/Å. Atoms tagged 0 stayed where the potentials put them, and those tagged 2 moved as one body. The undoped stacks' and crystalline oxides' values were calculated beforehand in the DFT code, with the same PAW files. A threshold shift is the vacuum step of a blank, which is the same stack with a layer of HfO₂, less this stack's. In trials with Tc alone, at eight cations a cell, no chain of bonds joined the silica to the hafnia in 8 of 11 cells. The shift of such a cell is that of two separate faces with the oxide between them, and not of a bonded gate stack. The blank's layer has as many cations as this one. What HSE06 adds to the blank is taken from a blank with eight. No cell was tested for whether bonds still join the silica to the hafnia.", "check_against_measurements": "At this dose the method failed its check. With La, Al and Y, mean shifts from the blank were 0.37 V off, where predicting no shift gives 0.29, though the three came out in the measured order. From the stack with no layer, which wasn't the check's zero, they were 0.20 V off. The measured values were interpolated or scaled from other doses, and the other elements and quantities are unchecked at this one. No measured shift was compared for Na. No measured shift was compared for Tc.", "limits": "There is no silicon channel, gate metal or fixed charge, and the layer was put at the interface by hand. The potentials have no explicit long-range electrostatics. PET-MAD's energies favour large dipoles more than r²SCAN's do, so it probably exaggerates differences between layers. The slab's free faces can set its gap. The melt's height is fixed by an assumed volume for each oxide, which the added thickness mostly repeats.", "note": "This is one small glass. Its step scatters from glass to glass by 0.6 to 1.2 V, depending on the layer, so only the mean of many is a prediction. A state's shares are as the DFT code divides it among the atoms, and another division would give other shares.", "zero_of_the_shifts": "The blank only adds HfO₂ to HfO₂, which should shift nothing, yet its vacuum step lies 0.41 ± 0.05 V from that of the stack with no layer, for an unknown cause. So the zero of these shifts is unsure by about that much, and those from the blank were mostly more negative than the measured ones.", "r2SCAN": {"vacuum_step_hafnia_less_silica_eV": -0.593, "slab_gap_eV": 1.07, "highest_filled_state_shares": {"O": 0.92, "Si": 0.05, "Hf": 0.0, "Tc": 0.0, "Na": 0.02}, "lowest_empty_state_shares": {"O": 0.48, "Si": 0.0, "Hf": 0.02, "Tc": 0.49, "Na": 0.01}, "threshold_shift_V": -1.162, "largest_force_left_eV_per_angstrom": 1.355, "dopants": {"Na": {"effective_coordination_number": 3.93, "oxygen_bond_angstrom": 2.378, "share_of_its_oxygens_on_Si": 0.23, "share_of_its_oxygens_on_Hf": 0.27}, "Tc": {"effective_coordination_number": 3.96, "oxygen_bond_angstrom": 1.723, "share_of_its_oxygens_on_Si": 0.0, "share_of_its_oxygens_on_Hf": 0.29}}, "Si_O_Si_bridges": 47, "oxygens_on_one_Si": 2, "O_O_bonds": 0}, "structure_from_the_learned_potentials": {"cell_angstrom": [10.5, 10.5, 32.0], "elements": "O Si O Si O O O O O O Si O Si O O O O Si O Si O O O Si O O Si O O O O Si Si Si O O Si O Si O O O O O O O Si Si Si O Si O Si Si O Si O O O O Si O Si Si O O O O O O Si O O Hf O O Hf Hf Hf Hf O Hf O O Hf O Hf Hf Hf Hf O Hf O O O Hf O O Hf Hf O O O O O O O O O O O Hf Hf O O O O O Hf O Hf Hf O Hf Hf O O O Hf O O O O O O O Hf O O O O O O O Tc O O O O Na O Na O O O Tc O O O O O Tc Na Tc O Tc Na O Na O O Tc O O O Na O O O O", "tags": "011100111010010010100100011001100000111000110001110100000111101111111011211212222112122221111221122112222122121211212221211211122221121111121211111111111111111111111111111111111111", "positions_angstrom": [[3.092, 1.121, 7.549], [0.33, 8.651, 11.344], [4.436, 5.376, 12.145], [5.838, 9.05, 10.772], [2.183, 6.984, 5.757], [3.866, 6.94, 7.798], [1.79, 2.207, 9.566], [10.212, 8.191, 9.898], [2.799, 0.781, 11.497], [9.058, 6.115, 8.467], [2.834, 9.868, 10.679], [5.565, 9.463, 7.39], [1.804, 0.98, 8.514], [0.208, 5.705, 10.414], [3.583, 2.873, 5.735], [0.832, 9.074, 6.396], [9.511, 1.495, 9.904], [8.568, 6.41, 6.956], [1.992, 10.1, 9.311], [7.041, 9.083, 7.952], [3.903, 4.361, 8.032], [10.427, 7.482, 12.386], [1.005, 6.893, 8.069], [4.42, 4.039, 6.517], [9.868, 6.897, 6.067], [6.518, 10.114, 11.734], [6.799, 1.218, 11.626], [9.535, 0.22, 5.388], [8.294, 2.97, 8.017], [0.499, 2.073, 11.939], [4.354, 9.525, 10.304], [8.001, 0.454, 5.921], [0.483, 0.132, 6.123], [3.167, 1.306, 5.943], [6.786, 10.088, 5.183], [8.024, 4.979, 6.334], [2.942, 5.034, 11.601], [7.11, 5.63, 11.77], [8.101, 4.395, 12.216], [7.524, 7.674, 7.198], [7.779, 2.079, 5.742], [0.487, 0.898, 7.569], [6.864, 8.84, 9.521], [9.588, 4.991, 12.66], [7.997, 10.326, 7.45], [5.934, 3.531, 6.724], [3.774, 6.914, 6.154], [8.27, 2.515, 9.593], [1.935, 2.124, 11.198], [1.975, 8.703, 11.398], [7.532, 3.424, 6.666], [5.583, 7.673, 11.553], [3.947, 5.738, 8.905], [5.308, 9.598, 5.793], [4.627, 8.132, 5.442], [0.841, 7.464, 6.545], [4.285, 0.281, 5.376], [6.927, 1.643, 9.971], [5.617, 2.077, 12.155], [10.232, 10.089, 11.683], [9.746, 1.108, 11.477], [4.343, 5.45, 5.69], [10.363, 6.719, 9.218], [5.669, 6.091, 11.311], [8.333, 3.698, 10.708], [1.732, 5.566, 12.512], [2.841, 3.409, 11.565], [2.848, 5.649, 10.081], [8.344, 1.323, 12.234], [1.712, 0.873, 5.311], [0.21, 5.923, 12.033], [7.572, 3.677, 13.496], [3.69, 3.114, 24.811], [6.646, 8.566, 21.266], [7.8, 3.166, 21.282], [8.89, 8.361, 26.765], [1.197, 4.802, 21.523], [10.187, 3.11, 26.393], [2.276, 8.362, 25.292], [4.939, 3.11, 26.395], [6.41, 10.11, 25.003], [6.535, 1.412, 21.474], [0.291, 1.52, 14.975], [8.939, 6.609, 24.808], [9.212, 10.113, 22.676], [8.89, 1.363, 26.765], [10.187, 6.609, 26.393], [10.188, 10.109, 26.394], [7.524, 1.36, 25.29], [1.308, 1.338, 21.484], [2.548, 8.305, 23.126], [3.938, 3.094, 22.681], [5.342, 0.074, 17.912], [8.939, 10.109, 24.808], [3.641, 8.363, 26.769], [6.526, 4.791, 21.419], [1.854, 0.045, 16.84], [3.64, 4.867, 26.769], [2.274, 4.863, 25.294], [3.947, 6.556, 22.734], [9.486, 3.212, 18.418], [0.831, 4.86, 26.815], [3.64, 1.363, 26.768], [8.89, 4.862, 26.766], [1.162, 6.612, 25.004], [4.635, 3.162, 18.213], [8.941, 3.11, 24.807], [6.084, 8.359, 26.813], [7.801, 1.361, 23.142], [6.412, 3.11, 25.004], [6.804, 4.644, 19.201], [4.938, 10.109, 26.394], [1.24, 8.373, 21.511], [4.901, 6.327, 20.708], [6.083, 1.36, 26.816], [5.101, 4.9, 22.902], [1.161, 3.11, 25.006], [1.162, 10.112, 25.005], [7.525, 4.86, 25.29], [7.873, 10.2, 21.17], [2.274, 1.361, 25.294], [9.112, 6.618, 22.669], [2.516, 3.1, 21.281], [7.524, 8.361, 25.29], [3.98, 10.108, 22.648], [2.526, 4.892, 23.15], [5.079, 1.371, 22.944], [3.69, 10.111, 24.81], [4.938, 6.609, 26.393], [6.411, 6.61, 25.003], [3.69, 6.613, 24.809], [10.28, 4.866, 22.964], [0.039, 3.112, 21.135], [0.832, 8.36, 26.817], [7.66, 9.814, 16.793], [2.567, 1.345, 23.15], [9.184, 3.102, 22.708], [7.771, 4.899, 23.13], [5.475, 8.159, 16.641], [0.832, 1.359, 26.817], [2.573, 6.526, 21.2], [6.083, 4.859, 26.815], [5.08, 8.248, 22.617], [10.342, 1.334, 22.904], [1.816, 0.799, 15.272], [1.292, 3.163, 17.06], [9.628, 5.444, 16.449], [6.949, 3.122, 16.795], [2.563, 10.11, 21.245], [5.495, 3.062, 14.067], [1.15, 1.592, 19.291], [3.128, 8.439, 15.901], [9.862, 7.902, 17.774], [6.819, 1.764, 19.27], [1.232, 7.231, 15.774], [10.088, 7.093, 16.249], [3.085, 1.922, 15.066], [5.384, 10.214, 21.11], [7.036, 8.452, 19.145], [9.099, 7.808, 15.093], [5.308, 3.107, 21.122], [0.662, 3.156, 18.616], [8.686, 6.406, 19.122], [6.303, 3.159, 18.367], [5.372, 5.75, 9.719], [3.552, 7.077, 19.516], [4.816, 2.701, 10.148], [0.021, 6.609, 21.127], [9.041, 3.378, 15.141], [7.631, 6.617, 21.181], [1.99, 7.977, 19.43], [6.338, 9.239, 17.662], [7.775, 8.407, 23.058], [2.096, 10.002, 14.196], [3.583, 6.106, 18.157], [0.445, 9.867, 18.559], [10.297, 8.354, 22.957], [4.528, 8.426, 19.214], [1.23, 4.66, 19.336], [0.1, 10.04, 21.052]]}, "structure_after_r2SCAN": {"cell_angstrom": [10.5, 10.5, 32.0], "elements": "O Si O Si O O O O O O Si O Si O O O O Si O Si O O O Si O O Si O O O O Si Si Si O O Si O Si O O O O O O O Si Si Si O Si O Si Si O Si O O O O Si O Si Si O O O O O O Si O O Hf O O Hf Hf Hf Hf O Hf O O Hf O Hf Hf Hf Hf O Hf O O O Hf O O Hf Hf O O O O O O O O O O O Hf Hf O O O O O Hf O Hf Hf O Hf Hf O O O Hf O O O O O O O Hf O O O O O O O Tc O O O O Na O Na O O O Tc O O O O O Tc Na Tc O Tc Na O Na O O Tc O O O Na O O O O", "tags": "011100111010010010100100011001100000111000110001110100000111101111111011211212222112122221111221122112222122121211212221211211122221121111121211111111111111111111111111111111111111", "positions_angstrom": [[3.092, 1.121, 7.549], [0.337, 8.656, 11.342], [4.463, 5.387, 12.125], [5.844, 9.071, 10.772], [2.183, 6.984, 5.757], [3.866, 6.94, 7.798], [1.786, 2.217, 9.549], [10.219, 8.187, 9.899], [2.824, 0.799, 11.452], [9.058, 6.115, 8.467], [2.845, 9.875, 10.66], [5.565, 9.463, 7.39], [1.804, 0.98, 8.514], [0.219, 5.696, 10.403], [3.583, 2.873, 5.735], [0.832, 9.074, 6.396], [9.505, 1.482, 9.901], [8.568, 6.41, 6.956], [1.991, 10.096, 9.299], [7.041, 9.083, 7.952], [3.903, 4.361, 8.032], [10.455, 7.473, 12.376], [1.005, 6.893, 8.069], [4.42, 4.039, 6.517], [9.868, 6.897, 6.067], [6.514, 10.135, 11.735], [6.8, 1.242, 11.661], [9.535, 0.22, 5.388], [8.294, 2.97, 8.017], [0.511, 2.075, 11.91], [4.364, 9.536, 10.279], [8.001, 0.454, 5.921], [0.483, 0.132, 6.123], [3.167, 1.306, 5.943], [6.786, 10.088, 5.183], [8.024, 4.979, 6.334], [2.966, 5.03, 11.597], [7.156, 5.697, 11.668], [8.092, 4.432, 12.147], [7.524, 7.674, 7.198], [7.779, 2.079, 5.742], [0.487, 0.898, 7.569], [6.869, 8.848, 9.522], [9.59, 4.995, 12.642], [7.997, 10.326, 7.45], [5.934, 3.531, 6.724], [3.774, 6.914, 6.154], [8.274, 2.51, 9.59], [1.942, 2.133, 11.177], [1.984, 8.722, 11.4], [7.532, 3.424, 6.666], [5.568, 7.698, 11.556], [3.947, 5.738, 8.905], [5.308, 9.598, 5.793], [4.627, 8.132, 5.442], [0.841, 7.464, 6.545], [4.285, 0.281, 5.376], [6.925, 1.666, 9.994], [5.6, 2.079, 12.182], [10.239, 10.092, 11.682], [9.749, 1.111, 11.478], [4.343, 5.45, 5.69], [10.365, 6.716, 9.216], [5.682, 6.122, 11.284], [8.364, 3.724, 10.664], [1.746, 5.557, 12.502], [2.861, 3.411, 11.538], [2.853, 5.657, 10.083], [8.352, 1.339, 12.232], [1.712, 0.873, 5.311], [0.227, 5.916, 12.017], [7.511, 3.74, 13.411], [2.749, 4.162, 24.336], [5.614, 9.557, 20.85], [6.904, 4.134, 20.779], [7.949, 9.408, 26.29], [0.278, 5.879, 21.041], [9.246, 4.157, 25.918], [1.335, 9.41, 24.818], [3.998, 4.158, 25.92], [5.47, 11.158, 24.528], [5.576, 2.392, 21.006], [0.099, 2.06, 14.699], [7.998, 7.657, 24.332], [8.245, 11.145, 22.197], [7.949, 2.41, 26.29], [9.246, 7.657, 25.918], [9.247, 11.157, 25.919], [6.583, 2.408, 24.815], [0.358, 2.375, 21.015], [1.58, 9.362, 22.652], [2.987, 4.178, 22.183], [4.826, 1.023, 16.915], [7.998, 11.157, 24.333], [2.7, 9.411, 26.294], [5.69, 5.743, 20.928], [1.504, 1.012, 16.847], [2.7, 5.914, 26.294], [1.334, 5.911, 24.819], [2.962, 7.72, 22.244], [8.483, 4.161, 17.938], [-0.11, 5.908, 26.34], [2.7, 2.411, 26.293], [7.95, 5.909, 26.291], [0.221, 7.66, 24.529], [3.423, 4.068, 17.919], [8.0, 4.158, 24.332], [5.143, 9.407, 26.338], [6.864, 2.396, 22.667], [5.471, 4.157, 24.53], [5.649, 5.643, 18.747], [3.997, 11.157, 25.919], [0.268, 9.426, 21.042], [3.925, 8.151, 20.149], [5.142, 2.408, 26.341], [4.133, 6.079, 22.184], [0.221, 4.158, 24.531], [0.221, 11.16, 24.53], [6.584, 5.908, 24.815], [6.88, 11.198, 20.72], [1.333, 2.409, 24.819], [8.162, 7.662, 22.198], [1.587, 4.161, 20.785], [6.583, 9.408, 24.815], [3.028, 11.18, 22.202], [1.605, 5.94, 22.676], [4.135, 2.421, 22.47], [2.749, 11.159, 24.335], [3.997, 7.657, 25.918], [5.47, 7.657, 24.528], [2.75, 7.661, 24.334], [9.351, 5.923, 22.475], [-0.888, 4.154, 20.672], [-0.108, 9.408, 26.342], [7.417, 10.784, 16.619], [1.629, 2.426, 22.668], [8.273, 4.124, 22.24], [6.843, 5.889, 22.652], [5.402, 8.999, 15.956], [-0.108, 2.407, 26.342], [1.618, 7.573, 20.693], [5.142, 5.907, 26.34], [4.163, 9.369, 22.366], [9.406, 2.361, 22.441], [1.641, 1.49, 15.196], [0.32, 4.149, 16.615], [9.144, 6.316, 15.783], [5.654, 4.124, 16.382], [1.603, 11.155, 20.801], [5.436, 3.186, 14.081], [0.178, 2.618, 18.841], [3.028, 8.862, 15.456], [9.218, 8.685, 17.308], [5.731, 2.735, 18.804], [0.897, 8.049, 15.621], [9.683, 7.95, 15.791], [2.843, 2.686, 14.962], [4.382, 11.208, 20.631], [6.039, 9.524, 18.704], [8.932, 8.808, 14.542], [4.39, 4.122, 20.663], [-0.344, 4.165, 18.163], [7.904, 7.501, 18.723], [5.094, 4.127, 17.974], [5.375, 5.788, 9.698], [2.569, 8.347, 18.897], [4.778, 2.599, 10.158], [-0.96, 7.673, 20.639], [9.228, 4.003, 14.82], [6.654, 7.613, 20.697], [0.999, 9.17, 18.955], [5.885, 10.22, 17.065], [6.833, 9.411, 22.59], [2.09, 10.587, 14.299], [2.464, 6.943, 17.974], [-0.486, 10.886, 17.968], [9.348, 9.392, 22.498], [3.408, 9.432, 17.864], [0.162, 5.697, 18.855], [-0.872, 11.086, 20.587]]}, "run_times": ["melt and quench of 2 cells with the learned potential PET-MAD, 64 runs (180 atoms): 3,535 to 6,091 s each on 4 vCPUs (AMD EPYC).", "r²SCAN relaxation, 128 runs (180 atoms): 208 to 1,401 s each on 16 vCPUs (AMD EPYC, Intel Xeon).", "HSE06 single point (180 atoms): 2,008 s on 16 vCPUs (AMD EPYC)."]}